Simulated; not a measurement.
{"formula": "Ba6RhPd2Pt", "space_group": "R3", "property": "electric field gradients and quadrupole couplings", "method": {"name": "r²SCAN", "program": "our DFT code", "known_error": "These runs use's own PAW data, which differ from the ground state's."}, "notes": ["The gradients are for atoms at rest. Vzz is the tensor's principal value of largest size. A coupling is the size of eQVzz/h, for the isotope's tabulated quadrupole moment Q (Stone, IAEA, INDC(NDS)-0833, 2021). A site's number counts its element's sites in the structure's order.", "Spin–orbit coupling is left out, which can move the gradients at and beside Pt. In our tests it moved some heavy elements' by next to nothing, and Bi's in Bi₂Se₃ by over half.", "We haven't compared a gradient at Pt with measurement, so the known error doesn't cover it."], "values": {"sites": {"Ba1": {"Vzz_1e21_V_per_m2": 6.13, "asymmetry": 0.32, "isotope": "137Ba", "quadrupole_coupling_size_MHz": 35.0, "highest_NQR_line_MHz": 17.8}, "Ba2": {"Vzz_1e21_V_per_m2": 6.79, "asymmetry": 0.72, "isotope": "137Ba", "quadrupole_coupling_size_MHz": 38.8, "highest_NQR_line_MHz": 21.0}, "Rh": {"Vzz_1e21_V_per_m2": -1.68, "asymmetry": 0.0}, "Pd1": {"Vzz_1e21_V_per_m2": -3.33, "asymmetry": 0.0, "isotope": "105Pd", "quadrupole_coupling_size_MHz": 53.2, "highest_NQR_line_MHz": 16.0}, "Pd2": {"Vzz_1e21_V_per_m2": -2.65, "asymmetry": 0.0, "isotope": "105Pd", "quadrupole_coupling_size_MHz": 42.3, "highest_NQR_line_MHz": 12.7}, "Pt": {"Vzz_1e21_V_per_m2": -6.03, "asymmetry": 0.0, "Vzz_axis": "along c"}}}, "structure": {"cell": {"a": 7.848, "c": 21.818}, "sites": [["Ba", "9b", 0.008, 0.3573, 0], ["Ba", "9b", 0.0095, 0.694, 0.8316], ["Rh", "3a", 0, 0, 0.7418], ["Pd", "3a", 0, 0, 0.4261], ["Pd", "3a", 0, 0, 0.9269], ["Pt", "3a", 0, 0, 0.2423]], "relaxed_in": "r²SCAN", "starting_structure": "a calculated one from the Alexandria database"}, "ground_state": {"method": "r²SCAN", "program": "our DFT code", "energy_above_hull_meV_per_atom": 63, "magnetic_order": "none"}, "notes_on_the_results": {"notes": ["By Löwdin's projections in our DFT code, Pt's d orbitals hold 9.23 electrons, and dxy + dx²−y² − (dxz + dyz)/2 − dz² is +0.01, with z along the axis of Vzz. These counts move charge from anions to cations, so they compare only between sites with like neighbours, and to about 0.03 electron. A positive imbalance makes Vzz more positive, but uneven p orbitals, which aren't counted, often outweigh it.", "The gradient at Pd1, Pd2 and Pt is what is left of large parts that cancel. In our repeats of gradients over 0.3 × 10²¹ V/m² that passed our other checks, our DFT code's and VASP's sizes differed by over a quarter at 3 of 36 sites of Pd.", "At Ba1, Ba2, Rh, Pd1 and Pd2, a coarser mesh of k-points may change the gradient by up to a quarter, or by 0.04 × 10²¹ V/m² where it is small."]}, "run_times": {"this_property": ["Our DFT code, r²SCAN single point with electric field gradients (10 atoms, 11×11×11 k-mesh): 96 s on 16 vCPUs (Intel Xeon).", "Our DFT code, r²SCAN single point with electric field gradients on a coarser k-mesh as a check (10 atoms, 448 k-points): 3.2 min on 4 vCPUs (Intel Xeon).", "Our DFT code, r²SCAN single point (10 atoms, 245 k-points): 18 s on 16 vCPUs (AMD EPYC).", "Together these used 43 vCPU-minutes."]}}